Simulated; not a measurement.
{"formula": "BaPtGeO6", "space_group": "P312", "property": "band gap", "method": {"name": "HSE06, without phonons or spin–orbit coupling", "program": "dft", "known_error": "In our one test on a magnet of a 4d or 5d metal HSE06's gap was about 2 eV wider than the measured one, and in 44 magnetic insulators of 3d metals it missed by 0.7 eV on average."}, "notes": ["Whether the gap is direct is judged in the zone of the magnetic cell, which is twice as large as the crystal's primitive cell and folds its bands.", "HSE06 with spin–orbit coupling isn't set up here for magnets.", "Spin–orbit coupling, which is left out, may change this gap.", "The remaining notes are on the crystal's structure and ground state.", "The magnetic orders were compared without spin–orbit coupling, which is strong on Pt, and can change which is lowest.", "r²SCAN can choose the wrong magnetic order, or give one to a crystal that really has none."], "caution": "Some of these results are doubtful; see the notes after them.", "structure": {"cell": {"a": 5.116, "c": 5.823}, "sites": [["Ba", "1a", 0, 0, 0], ["Pt", "1d", "1/3", "2/3", 0.5], ["Ge", "1f", "2/3", "1/3", 0.5], ["O", "6l", 0.3864, 0.0074, 0.6849]], "relaxed_in": "r²SCAN", "starting_structure": "a calculated one from the Alexandria database"}, "values": {"band_gap_eV": 0.95, "gap_type": "direct", "least_direct_gap_eV": 0.95, "band_gap_with_spin_orbit_eV": null, "sizes_of_the_largest_moments_within_atomic_spheres_μB": {"Pt": 0.59, "O": 0.18}}, "ground_state": {"method": "r²SCAN", "program": "dft", "energy_above_hull_meV_per_atom": 101, "band_gap_eV": 0.09, "band_gap_with_spin_orbit_eV": 0.0, "magnetic_order": "antiferromagnetic"}, "notes_on_the_results": {"notes": ["HSE06 can hold up moments and open a false gap in a compound of a 4d or 5d metal that is really a metal, as many ruthenates and molybdates are.", "The remaining notes are on the crystal's structure and ground state.", "By the formula's charges, its Pt has four 5d electrons, and in an octahedron spin–orbit coupling usually leaves such an ion with no moment (J = 0). So the real crystal may well have no moments on Pt, and no order of them. In our tests K₂OsBr₆ and Ba₂YIrO₆ kept their moments even with the coupling, though both are really non-magnetic (Warzanowski et al., doi:10.1103/PhysRevB.108.125120, 2023; and Hammerath et al., arXiv:1707.06027, 2017)."]}, "run_times": {"this_property": ["HSE06 single point with band energies, 3 runs (18 atoms, 32 k-points, spin-polarised): from 41 s (bands at 1 k-point) to 91 s (bands at 11 k-points) on 16 vCPUs (AMD EPYC), summing to 3.1 min.", "PBEsol+U single point, 6 runs (18 atoms, 12 k-points, spin-polarised): 8 to 12 s each on 4 vCPUs (AMD EPYC), summing to 62 s.", "PBEsol+U search for the lowest filling of the orbitals (18 atoms, 12 k-points, spin-polarised, light settings): 17 s on 4 vCPUs (AMD EPYC).", "Together these used 54 vCPU-minutes."]}}